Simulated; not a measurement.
{"formula": "Cu2MgSiTe4", "space_group": "I-42m", "property": "effective masses", "method": {"name": "r²SCAN+rVV10 without spin–orbit coupling or phonons, as the bare bands' conductivity masses, averaged over each edge's carriers at 300 K", "program": "The DFT code and BoltzTraP2 26.3.1", "known_error": "In our tests against HSE06 with spin–orbit coupling, r²SCAN's mean masses were 8% off for the electrons of 12 semiconductors and 13% off for the holes of nine, which were mostly too light."}, "notes": ["A carrier's mass is the harmonic mean over directions.", "The distance to the next band is the least at one k-point, among the states within 0.1 eV of the edge.", "Spin–orbit coupling on its heavy atoms can change the masses markedly.", "Spin–orbit coupling splits a degenerate valence top, and can make the holes' density-of-states mass lighter.", "Coordinates of k are in the reciprocal axes of the conventional cell.", "The remaining notes are on the crystal's structure and ground state.", "r²SCAN+rVV10 puts Cu's and Ag's filled d levels too high, so such a compound's gap is typically 0.6 to 1.1 eV too narrow, and can close.", "With spin–orbit coupling a gap in r²SCAN+rVV10 is usually too narrow, so it needn't be nearer the real one than the gap without."], "values": {"electron_mass_mₑ": 0.39, "electron_masses_by_direction_mₑ": {"in the ab plane": 0.34, "along c": 0.57}, "electron_density_of_states_mass_mₑ": 0.6, "effective_density_of_conduction_states_at_300_K_per_cm3": 1.2e+19, "conduction_bottom_at": "zone-boundary point k = (0.5, 0.5, 0)", "distance_to_the_next_conduction_band_eV": 0.41, "hole_mass_mₑ": 0.53, "hole_masses_by_direction_mₑ": {"in the ab plane": 0.55, "along c": 0.49}, "hole_density_of_states_mass_mₑ": 1.5, "effective_density_of_valence_states_at_300_K_per_cm3": 4.5e+19, "valence_top_at": "Γ", "distance_to_the_next_valence_band_eV": 0.0}, "structure": {"cell": {"a": 6.111, "c": 11.739}, "sites": [["Cu", "4d", 0, 0.5, 0.25], ["Mg", "2a", 0, 0, 0], ["Si", "2b", 0, 0, 0.5], ["Te", "8i", 0.2321, 0.2321, 0.3667]], "relaxed_in": "r²SCAN+rVV10", "starting_structure": "a calculated one, made by putting other elements into a structure from the Materials Project or the Crystallography Open Database and relaxing it with the learned potential PET-OMat"}, "ground_state": {"method": "r²SCAN+rVV10", "program": "dft", "energy_above_hull_meV_per_atom": 23, "magnetic_order": "none"}, "notes_on_the_results": {"notes": ["Two bands meet at the valence top."]}, "run_times": {"this_property": ["r²SCAN+rVV10 single point with band energies, 2 runs (8 atoms, 75 k-points): 15 s (bands at 1 k-point) and 25 s (bands at 30 k-points) on 4 vCPUs.", "r²SCAN+rVV10 single point with band energies, 5 runs (8 atoms, 75 k-points): from 11 s (bands at 176 k-points) to 45 s (bands at 320 k-points) on 16 vCPUs, summing to 1.9 min.", "BoltzTraP2, band interpolation and Boltzmann transport (8 atoms, 4 bands, 674 irreducible k-points): 15 s on 4 vCPUs (AMD EPYC).", "Together these used 34 vCPU-minutes."]}}